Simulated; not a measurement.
{"formula": "CaFeF5", "space_group": "P2_1/c", "property": "magnetocrystalline anisotropy and orbital moments", "method": {"name": "r²SCAN with spin–orbit coupling, in the projected form, by second variation, without the spins' canting", "program": "dft", "known_error": "On insulators with first-row d³ or high-spin d⁵ ions in our tests, it missed the measured anisotropy by up to 0.35 meV per magnetic atom. On eight of those in the DFT code, second variation missed by up to 0.13 meV, which was half of that crystal's measured value, and gave the wrong sign for one with a tiny anisotropy. r²SCAN has no unique form for spins that can tilt. On 60 random magnets with small cells, in the DFT code but with older PAW data and coarser k-meshes, the spin–orbit part in its multicollinear form, which we trust less, differed from the projected form's by a median of 21%, and had the other sign for 6."}, "notes": ["The anisotropy is for 0 K, and includes the dipolar energy. We haven't tested the orbital moments against measurements.", "An element's sites are numbered as they come in the structure.", "The remaining notes are on the crystal's structure and ground state.", "In our tests on five chlorides and bromides, the gap in r²SCAN with a U was up to 1.5 eV too narrow. We have tested no fluoride, whose gap may be several eV too narrow.", "r²SCAN+U can choose the wrong magnetic order, or give one to a crystal that really has none."], "caution": "Some of these results are doubtful; see the notes after them.", "values": {"anisotropy_constant_MJ_per_m3": 0.0038, "anisotropy_energy_meV_per_magnetic_atom": 0.0024, "easy_axis": "[1 0 0.17]", "hard_axis": "[0.15 0 1]", "direction_is_clear_of_the_known_error": false, "orbital_moments_μB": {"spins along [1 0 0.17]": {"Fe": 0.011}, "spins along b": {"Fe": 0.011}}}, "structure": {"cell": {"a": 5.494, "b": 10.118, "c": 7.601, "beta": 109.79}, "sites": [["Ca", "4e", 0.0308, 0.02, 0.2549], ["Fe", "4e", 0.3934, 0.2457, 0.6], ["F", "4e", 0.104, 0.1196, 0.5551], ["F", "4e", 0.1434, 0.1117, 0.0037], ["F", "4e", 0.3254, 0.64, 0.3615], ["F", "4e", 0.3467, 0.2023, 0.3371], ["F", "4e", 0.3867, 0.6004, 0.8089]], "relaxed_in": "r²SCAN+U (U = 2.5 eV on Fe)", "starting_structure": "a measured one from the Crystallography Open Database"}, "ground_state": {"method": "r²SCAN+U", "program": "dft", "energy_above_hull_meV_per_atom": 15, "magnetic_order": "antiferromagnetic"}, "notes_on_the_results": {"notes": ["In the calculated order, spins are opposed in all of the Fe–Fe pairs at 3.80 Å and in all at 5.44 Å. The real crystal's pattern can be another.", "Spin–orbit coupling is added to the collinear state by second variation. In r²SCAN the spin moments within atomic spheres are Fe ±3.97, F1 ±0.08, F2 ±0.09, F3 ±0.14, F5 ±0.13 μB. This calculation leaves out the U, so its moments and gap differ from the ground state's. Without spin–orbit coupling, and on a rough k-mesh, the gap is about 2.6 eV.", "The easiest direction comes out as [1 0 0.17]. Spins along b cost 0.0024 meV per magnetic atom more, and along [0.15 0 1], the hardest, 0.0688. The barrier between the first two is K = 0.0038 MJ/m³. K is less than semilocal functionals usually miss by in an insulator, so which direction is easier isn't settled.", "In meV per magnetic atom, the energy along b less that along [1 0 0.17] is made of +0.0008 from spin–orbit coupling in second variation and +0.0015 from the dipolar fields between the atoms (without a sample's shape). Half the change in each element's spin–orbit energy is Ca +0.0002, Fe −0.0011, F +0.0016. That splits what two elements cause together equally between them, and would add up to the first part if second order were exact.", "Orbital moments are means over a site's atoms, projected on orthogonalised (Löwdin) atomic orbitals, in second variation, and positive where parallel to the atom's spin.", "The dipolar part is summed over the spin density of the run without spin–orbit coupling. It leaves out each atom's field on itself, taking an atom to be all the points that lie nearest to it. With touching spheres as the atoms, it would be +0.0027 meV per magnetic atom, in place of +0.0015.", "In its projected form, r²SCAN sees the spin density only along the direction that is being tested, so a tilt of the spins away from that direction has no exchange field. Symmetry lets the spins cant when they lie along some of these directions. The projected form leaves out the energy of that canting, which can exceed the whole anisotropy, and reverse its sign. Second variation in the multicollinear form, which includes canting but can also give an ion a false anisotropy, above all one of spin ½, would make the whole energy along b less that along [1 0 0.17] −0.0055 meV per magnetic atom, in place of +0.0024, and b the easiest direction.", "The finest k-mesh has 192 points, with a smearing of 0.05 eV. The directions are compared by their free energies at that smearing. The PAW data and the cutoff, of 627 eV, are the defaults of the DFT code."]}, "run_times": {"this_property": ["r²SCAN single point (28 atoms, 24 k-points, spin-polarised): 35 s on 8 vCPUs (Intel Xeon).", "NumPy and SciPy, dipolar sum over the spin density: 26 s on 8 vCPUs (Intel Xeon).", "r²SCAN single point with force-theorem magnetic anisotropy, continued from the converged state, 3 runs (28 atoms, 24 k-points, spin-polarised): from 76 s to 6.8 min (192-point k-mesh for the non-self-consistent bands) on 8 vCPUs (Intel Xeon), summing to 14 min.", "Together these used 1.9 vCPU-hours."]}}